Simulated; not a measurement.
{"formula": "LiHg3", "space_group": "P6_3/mmc", "property": "relaxed structure and formation energy", "method": {"name": "r²SCAN", "program": "our DFT code", "known_error": "On alloys and other crystals with few anions or none in our tests, it missed measured formation enthalpies by 0.05 eV per atom and volumes by 1.5% on average. Its competing phases and elements may have used one too. Put on one zero, their energies agreed within 0.13 meV per atom in nine of ten, but about one magnetic run in fifty ended in another state."}, "notes": ["A learned potential took the relaxation's first steps, and DFT finished it. No distortion of lower symmetry was looked for, except any that an order of spins or orbitals brings, so the crystal may be unstable against one.", "The values with spin–orbit coupling rest on a further run, with no atom moved. All the others leave it out. In our tests on six compounds, our DFT code and VASP differed by 0.01 eV per atom on average in the coupling's effect on the formation energy.", "The hull is built from a list of measured and predicted phases of these elements, in the same method. Most of those were relaxed by a learned potential and then loosely by DFT, which in a few left the potential's cell as it was.", "The states at the Fermi level are averaged over about 0.1 eV.", "The formation energy is relative to bcc Li and solid Hg."], "values": {"formation_energy_eV_per_atom": -0.204, "energy_above_hull_meV_per_atom": 7, "cohesive_energy_eV_per_atom": 0.95, "band_gap_eV": 0.0, "states_at_fermi_level_per_eV_per_atom": 0.27, "unenhanced_sommerfeld_coefficient_mJ_per_K2_per_mol_of_atoms": 0.64, "density_g_per_cm3": 11.76, "volume_Å3_per_atom": 21.49, "magnetic_order": "none", "formation_energy_with_spin_orbit_eV_per_atom": -0.227, "band_gap_with_spin_orbit_eV": 0.0, "states_at_fermi_level_with_spin_orbit_per_eV_per_atom": 0.28, "dimensions_of_bonding": 3, "is_polar": false, "nearest_neighbours_Å": {"Li–Hg": 3.01}, "neighbours": {"Li": "12 Hg (6 at 3.01 and 6 at 3.21 Å) [anticuboctahedron]", "Hg": "4 Li (2 at 3.01 and 2 at 3.21 Å) and 8 Hg (4 at 3.07, 2 at 3.11 and 2 at 3.30 Å) [anticuboctahedron]"}, "lowest_mixture_of_other_formulas": [{"formula": "LiHg2", "space_group": "I4/mmm", "share_of_atoms": 0.675, "formation_energy_eV_per_atom": -0.28, "structure_is_from": "OQMD"}, {"formula": "LiHg12", "space_group": "Im-3", "share_of_atoms": 0.325, "formation_energy_eV_per_atom": -0.068, "structure_is_from": "Alexandria"}], "energy_above_that_mixture_meV_per_atom": 7}, "measured": ["The measured enthalpy of formation is −0.29 ± 0.022 eV per atom, at 291 K, taken here to be of the form with space group P6_3/mmc (assessed by McKisson and Bromley, UCRL-578, 1950). Measured enthalpies take mercury as liquid, and the calculation as solid.", "A measured enthalpy of formation is usually for about 298 K, and from the elements in their standard states. It includes zero-point motion and the heat that the compound and its elements take up from 0 K, which a calculated formation energy leaves out.", "Measured: band gap 0 eV (DO_19, a metal, no gap).", "Measured: formation enthalpy -112.1 kJ/mol (291 K, thermochemical data quoted from Bichowsky and Rossini)."], "structure": {"cell": {"a": 6.415, "c": 4.824}, "sites": [["Li", "2c", "1/3", "2/3", 0.25], ["Hg", "6h", 0.8285, 0.657, 0.25]], "relaxed_in": "r²SCAN", "before_relaxation": {"source": "a calculated one from the Materials Project", "space_group": "P6_3/mmc", "cell": {"a": 6.526, "c": 4.71}, "sites": [["Li", "2c", "1/3", "2/3", 0.25], ["Hg", "6h", 0.8281, 0.6562, 0.25]]}}, "notes_on_the_results": {"notes": ["Learned potentials relaxed some other structures of this formula and put them higher, and DFT didn't calculate them, so one may still be lower. The nearest are in space groups Pm-3m, I4/mmm and Fm-3m, and are estimated to lie about 15, 15 and 25 meV per atom higher.", "The relaxed crystal is itself among the listed phases, one from the Materials Project, and the Materials Project or the COD lists a sample in its space group.", "No lower state came from starting with parallel spins."]}, "run_times": {"relaxation_and_ground_state": ["Our DFT code, r²SCAN single point, 5 runs (8 atoms): from 7 s (80 k-points, spin-polarised) to 14 s (288 k-points, spin-polarised, light settings) on 4 vCPUs (AMD EPYC), summing to 57 s.", "Our DFT code, r²SCAN relaxation (8 atoms, 288 k-points, 6 steps): 21 s on 4 vCPUs (AMD EPYC).", "Our DFT code, r²SCAN relaxation (8 atoms, 704 k-points, 7 steps): 13 s on 16 vCPUs (AMD EPYC).", "Our DFT code, r²SCAN single point with band energies (8 atoms, 288 k-points, bands at 120 k-points): 28 s on 4 vCPUs (AMD EPYC).", "Our DFT code, r²SCAN single point with density of states (8 atoms, 150 k-points, 1,200-point k-mesh for the density of states): 17 s on 4 vCPUs (AMD EPYC).", "Our DFT code, r²SCAN+SOC single point with density of states (8 atoms, 150 k-points, 1,200-point k-mesh for the density of states): 14 s on 16 vCPUs (AMD EPYC).", "Together these used 15 vCPU-minutes."]}}